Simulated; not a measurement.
{"formula": "Y4Ti2Nb2O15", "space_group": "Imm2", "property": "Pockels effect", "method": {"name": "r²SCAN perturbation theory for χ⁽²⁾, the Raman tensors, the Born charges and the vibrations at Γ, in a clamped cell at 0 K and at low optical frequency", "program": "The DFT code, with our own scripts for combining those by Veithen, Gonze and Ghosez's formula", "known_error": "In our tests of χ⁽²⁾, from which the electrons' part follows, on 17 crystals with gaps over 1.5 eV in r²SCAN, a main entry was typically 15% from the one measured with infrared light and at worst 3 times it, in NaNO₂, and small entries were far rougher."}, "notes": ["The electrons' response keeps r²SCAN's own gap, which is about 3.2 eV on its k-mesh, though a mesh can miss the band edges. The electrons' part of r doesn't rest on the vibrations, and is given for its own best directions.", "The remaining notes are on the crystal's structure and ground state.", "In a wide-gap oxide of Ti, V, Nb, Ta, Mo or W, the gap in r²SCAN is typically 0 to 15% below the measured edge of absorption, by our tests."], "caution": "Some of these results are doubtful; see the notes after them.", "structure": {"cell": {"a": 7.14, "b": 7.277, "c": 10.229}, "sites": [["Y", "4c", 0.2483, 0, 0], ["Y", "4d", 0, 0.2446, 0.2443], ["Ti", "4c", 0.2346, 0, 0.5086], ["Nb", "4d", 0, 0.2377, 0.7444], ["O", "2a", 0, 0, 0.1256], ["O", "2a", 0, 0, 0.4001], ["O", "2a", 0, 0, 0.6341], ["O", "2a", 0, 0, 0.8606], ["O", "2b", 0, 0.5, 0.0658], ["O", "2b", 0, 0.5, 0.3688], ["O", "2b", 0, 0.5, 0.6688], ["O", "8e", 0.2024, 0.3008, 0.8626], ["O", "8e", 0.2293, 0.2295, 0.6117]], "relaxed_in": "r²SCAN", "starting_structure": "a calculated one from the Alexandria database"}, "values": {"largest_r_pm_per_V": null, "largest_n3r_pm_per_V": null, "largest_n3r_over_the_permittivity_along_the_field_pm_per_V": null, "largest_electrons_part_pm_per_V": 1.44, "refractive_indices_for_light_polarised": {"along a": 2.382, "along b": 2.321, "along c": 2.306}}, "ground_state": {"method": "r²SCAN", "program": "dft", "energy_above_hull_meV_per_atom": 66, "magnetic_order": "none"}, "notes_on_the_results": {"notes": ["No r is given. A vibration at Γ is imaginary, at 63i cm⁻¹, so in r²SCAN the crystal would distort, unless zero-point motion or heat holds it. The ions' response is given only at a minimum. That vibration's kinetic energy is 71% Ti and 25% O. Moving the atoms along the vibration at 63i cm⁻¹ would lower the space group to Cm."]}, "run_times": {"this_property": ["r²SCAN DFPT Raman tensors and χ⁽²⁾ with their ground state (23 atoms, 3×3×3 k-mesh, further k-points of its own for the field's response): 3.1 min on 16 vCPUs (Intel Xeon).", "r²SCAN DFPT Γ-point phonons, permittivity and Born charges with their ground state (23 atoms, 48 k-points, further k-points of its own for the field's response): 98 s on 16 vCPUs (Intel Xeon).", "Together these used 76 vCPU-minutes."]}}